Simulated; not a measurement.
{"formula": "Sr2Cu(PO4)2", "space_group": "C2/m", "property": "electric field gradients and quadrupole couplings", "method": {"name": "r²SCAN", "program": "dft", "known_error": "In our tests on 74 crystals, none a known magnet or with a U, 83 quadrupole couplings lay typically 10% from the measured ones, but small ones can be far off, and in four salts with nearly degenerate d orbitals Fe's Mössbauer splittings were mostly 1.6 to 3 times too large."}, "notes": ["The gradients are for atoms at rest. Vzz is the tensor's principal value of largest size. A coupling is the size of eQVzz/h, for the isotope's tabulated quadrupole moment Q (Stone, IAEA, INDC(NDS)-0833, 2021). A site's number counts its element's sites in the structure's order.", "The gradients are those of the magnetic state, whose order, uneven filling of the orbitals or slight distortion can give a site a gradient or an asymmetry that the structure's symmetry forbids. Where it makes a site's atoms differ, the largest is given. An NQR line leaves out the hyperfine field of that order, which would split it.", "The remaining notes are on the crystal's structure and ground state.", "r²SCAN can choose the wrong magnetic order, or give one to a crystal that really has none."], "caution": "Some of these results are doubtful; see the notes after them.", "structure": {"cell": {"a": 11.536, "b": 5.081, "c": 6.579, "beta": 106.51}, "sites": [["Sr", "4i", 0.3286, 0, 0.2837], ["Cu", "2a", 0, 0, 0], ["P", "4i", 0.3576, 0, 0.7913], ["O", "4i", 0.2289, 0, 0.6401], ["O", "4i", 0.451, 0, 0.6695], ["O", "8j", 0.1301, 0.2546, 0.0612]], "relaxed_in": "r²SCAN", "starting_structure": "a calculated one from the Materials Project"}, "values": {"sites": {"Sr": {"Vzz_1e21_V_per_m2": -5.05, "asymmetry": 0.39, "isotope": "87Sr", "quadrupole_coupling_size_MHz": 37.3, "highest_NQR_line_MHz": 6.13}, "Cu": {"Vzz_1e21_V_per_m2": -6.61, "asymmetry": 0.11, "Vzz_axis": "along c", "isotope": "63Cu", "quadrupole_coupling_size_MHz": 35.2, "highest_NQR_line_MHz": 17.6}, "P": {"Vzz_1e21_V_per_m2": -2.05, "asymmetry": 0.95}, "O1": {"Vzz_1e21_V_per_m2": 7.31, "asymmetry": 0.08, "isotope": "17O", "quadrupole_coupling_size_MHz": 4.53, "highest_NQR_line_MHz": 1.36}, "O2": {"Vzz_1e21_V_per_m2": 7.59, "asymmetry": 0.08, "isotope": "17O", "quadrupole_coupling_size_MHz": 4.7, "highest_NQR_line_MHz": 1.41}, "O3": {"Vzz_1e21_V_per_m2": 8.73, "asymmetry": 0.56, "isotope": "17O", "quadrupole_coupling_size_MHz": 5.4, "highest_NQR_line_MHz": 1.54}}}, "ground_state": {"method": "r²SCAN", "program": "dft", "energy_above_hull_meV_per_atom": 0, "magnetic_order": "antiferromagnetic"}, "notes_on_the_results": {"notes": ["By Löwdin's projections, Cu's d orbitals hold 9.27 electrons, and dxy + dx²−y² − (dxz + dyz)/2 − dz² is −0.60, with z along the axis of Vzz. These counts move charge from anions to cations, so they compare only between sites with like neighbours, and to about 0.03 electron. A positive imbalance makes Vzz more positive, but uneven p orbitals, which aren't counted, often outweigh it.", "Where the asymmetry is near 1, Vzz's sign and axis say little.", "The remaining notes are on the crystal's structure and ground state.", "Without a U, the gap in r²SCAN of a compound with moments on an open d shell can be several times too narrow."]}, "run_times": {"this_property": ["r²SCAN single point with electric field gradients (26 atoms, 120 k-points, spin-polarised): 17 s on 16 vCPUs (AMD EPYC).", "r²SCAN single point (26 atoms, 120 k-points, spin-polarised): 28 s on 16 vCPUs (AMD EPYC).", "Together these used 12 vCPU-minutes."]}}